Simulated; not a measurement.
{"molecule": "MnOBr", "what": "The cross section and rate for the ionisation of bromooxomanganese by electrons, with its polarisability, in the gas", "formula": "BrMnO", "about": "Each species is calculated as one molecule in vacuum, in its lowest form found. Molecules are chosen to fill series, and some have never been made.", "series": ["The ions of MOBr, in the gas", "The ions of Mn(O)X, in the gas", "The ions of MnOBrₙ, in the gas"], "method": {"structure": "The lowest form found of the neutral, a quintet, from starts that the learned potential OrbMol-v2 proposed. It was relaxed in ωB97X-D3(BJ), in PySCF.", "cross_section": "The binary-encounter-Bethe (BEB) model of Kim and Rudd (Phys. Rev. A 50, 3954), a formula with no fitted constant, on the binding and kinetic energies of Hartree–Fock orbitals from PySCF 2.15.1. Those are in def2-TZVP. The level with the largest share (86%) of the orbital that ωB97X-D3(BJ)'s ion lacks is moved to ωB97M-V's vertical ionisation energy, as is any that lies above that, and the others keep Hartree–Fock's energies, which are often too deep. The rates depend strongly on those levels, so they're rougher than the peak. It's the total over all the ions that a collision gives, but leaves out excitation followed by autoionisation. Orbitals of like energies are listed together. Atoms beyond Ne have that basis uncontracted, and SBKJC core potentials, after Huo and Kim (Chem. Phys. Lett. 319, 576). Ionisation from those cores is left out.", "on_G₀W₀'s_levels": "The same sum, on ωB97X-D3(BJ)'s orbitals in that basis, with their binding energies from PySCF's G₀W₀ (density-fitted, by analytic continuation), and with no level moved. Each estimates a band of the photoelectron spectrum, without spin–orbit coupling, though beyond about 20 eV a real band often breaks up into satellites. Levels that DFT puts deeper than 40 eV only keep DFT's energies, and are marked so. A level's make-up is Löwdin's, in the free atoms' orbitals. Each spin has levels of its own, which only roughly stand for the ion's multiplets.", "dipole_and_polarisability": "ωB97M-V without its VV10 term, in PySCF, with all electrons in x2c-TZVPPall and diffuse functions. The polarisability is the electronic part alone, from the dipole in small static fields."}, "checks_against_measurements": ["On 1 measured peak cross section of a transition metal's compound, BEB on Hartree–Fock's levels is off by 0.30 Å² (2.0%), but that is too few to judge. BEB on G₀W₀'s levels is off by 9.7%.", "The rates, and the cross sections away from the peak, aren't checked.", "On 23 measured first photoelectron bands of transition metals' compounds (mostly closed shells), G₀W₀ is off by a mean of 0.25 eV (2.6%) and at most 0.7 eV, which passes the limit of 5% that was set beforehand. Their deeper levels aren't checked.", "On 16 measured polarisabilities (of hydrides, halides, three metallocenes and OsO4), ωB97M-V is off by a mean of 0.31 Å³ (3.6%), which passes the limit of 6% that was set beforehand, as do its trends. It had no case like this one, so this counts as unchecked."], "doubts": ["Some of these results are doubtful; see the notes after them."], "vertical_ionisation_energy_eV": {"ωB97M-V": 10.36, "PBE0-D3(BJ)": 10.04, "r²SCAN-D4": 9.74, "B2GP-PLYP-D3(BJ)": 10.43, "CCSD(T)": 10.35}, "Hartree–Fock_orbitals_[binding_eV,kinetic_eV,electrons]": [[11.0, 27.8, 1, "moved to the ionisation energy"], [11.1, 21.0, 1], [11.2, 17.3, 2], [12.1, 27.1, 1], [12.3, 22.5, 1], [12.6, 65.9, 2], [14.1, 60.3, 1], [15.4, 64.8, 1], [16.7, 64.1, 1], [17.9, 139.6, 1], [18.4, 171.9, 3], [18.9, 163.2, 1], [27.3, 14.3, 2], [31.1, 78.1, 1], [35.4, 83.3, 1], [62.0, 91.9, 3], [76.2, 94.6, 3], [100.9, 50.3, 1], [112.8, 51.2, 1], [559.5, 794.6, 2]], "BEB_cross_section_Å²": {"12 eV": 0.278, "15 eV": 1.47, "20 eV": 3.36, "30 eV": 5.81, "50 eV": 7.76, "70 eV": 8.16, "100 eV": 7.99, "200 eV": 6.54, "500 eV": 4.01, "1000 eV": 2.49}, "its_peak": {"eV": 74, "Å²": 8.17}, "BEB_rate_coefficient_for_Maxwellian_electrons_m³_per_s": {"kT = 2 eV": {"value": 2e-16, "with_the_methods'_highest_and_lowest_ionisation_energies": [2e-16, 2.3e-16]}, "kT = 3 eV": {"value": 1.8e-15, "with_the_methods'_highest_and_lowest_ionisation_energies": [1.8e-15, 1.9e-15]}, "kT = 5 eV": {"value": 1.2e-14, "with_the_methods'_highest_and_lowest_ionisation_energies": [1.2e-14, 1.2e-14]}, "kT = 10 eV": {"value": 5.9e-14, "with_the_methods'_highest_and_lowest_ionisation_energies": [5.9e-14, 6.1e-14]}}, "on_G₀W₀'s_levels": {"G₀W₀_levels_[binding_eV,kinetic_eV,electrons,make-up]": [[10.3, 64.3, 1, "58% Br 4p, 29% O 2p"], [10.7, 27.1, 1, "94% Br 4p"], [10.9, 19.1, 2, "94% Br 4p"], [11.2, 83.1, 1, "56% O 2p, 24% Mn 3d"], [11.5, 48.9, 1, "56% O 2p, 38% Br 4p"], [11.8, 32.2, 2, "74% Br 4p"], [12.4, 62.2, 1, "89% O 2p"], [13.6, 61.3, 1, "65% O 2p"], [13.9, 151.1, 1, "90% Mn 3d"], [14.1, 64.9, 1, "94% O 2p"], [14.2, 174.1, 2, "99% Mn 3d"], [14.5, 144.0, 1, "83% Mn 3d"], [14.7, 117.2, 1, "57% Mn 3d, 26% O 2p"], [23.5, 14.5, 2, "94% Br 4s"], [27.9, 80.8, 1, "89% O 2s"], [29.7, 83.6, 1, "92% O 2s"], [57.2, 92.1, 3, "100% Mn 3p", "DFT's"], [63.4, 94.2, 3, "100% Mn 3p", "DFT's"], [90.1, 50.2, 1, "99% Mn 3s", "DFT's"], [95.9, 51.0, 1, "99% Mn 3s", "DFT's"], [523.7, 794.0, 2, "100% O 1s", "DFT's"]], "BEB_cross_section_Å²": {"12 eV": 0.362, "15 eV": 1.69, "20 eV": 3.82, "30 eV": 6.5, "50 eV": 8.65, "70 eV": 9.14, "100 eV": 9.0, "200 eV": 7.43, "500 eV": 4.58, "1000 eV": 2.84}, "its_peak": {"eV": 78, "Å²": 9.17}, "BEB_rate_coefficient_for_Maxwellian_electrons_m³_per_s": {"kT = 2 eV": 2.4e-16, "kT = 3 eV": 2.1e-15, "kT = 5 eV": 1.3e-14, "kT = 10 eV": 6.7e-14}, "agreement": "Its first level, at 10.35 eV, is 1% below ωB97M-V's vertical ionisation energy without its spin–orbit shift. Its peak is 12% above that on Hartree–Fock's levels, and its rate at kT = 3 eV is 16% above theirs."}, "in_ωB97M-V": {"dipole_moment_D": 0.16, "mean_polarisability_Å³": 8.02}, "atoms_in_ωB97X-D3(BJ)_Å": "Mn 0.000 0.000 0.000; O 1.664 -0.154 0.609; Br -2.176 0.198 -0.800", "notes_on_the_results": {"doubts": ["In ωB97M-V, MnOBr is a mixture of spins (⟨S²⟩ is 6.79, against 6.00 for a pure quintet), and no energy is corrected for that.", "In ωB97M-V, MnOBr⁺ at the neutral's structure is a mixture of spins (⟨S²⟩ is 5.26, against 3.75 for a pure quartet), and no energy is corrected for that."]}, "run_times": ["ωB97X-D3(BJ) relaxations of a neutral species, with its vibrations, and its single points in four functionals and with spin–orbit coupling, and its ions at that structure, its Hartree–Fock orbitals and its dipole in small fields, in PySCF (3 atoms): 848 s on 4 vCPUs (AMD EPYC).", "ωB97X-D3(BJ) single points of a neutral and its cation, with the neutral's Hartree–Fock orbitals and G0W0 levels, in PySCF (3 atoms): 78 s on 4 vCPUs (Intel Xeon)."]}